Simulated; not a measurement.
{"formula": "CrFeIr", "space_group": "P-6m2", "property": "plasma frequency and Fermi velocity", "method": {"name": "r²SCAN", "program": "The DFT code and BoltzTraP2 26.3.1", "known_error": "In our tests on 28 metals, its plasma frequencies missed the measured ones by 13% in the median and were mostly too high, most of all in the magnets Fe and FeSn, at 1.7 and 2.6 times the measured."}, "notes": ["BoltzTraP2 interpolated the bands from 210 irreducible k-points. The sums over the Fermi surface are at 300 K, without spin–orbit coupling. The plasma frequency is Drude's, unscreened. All electrons are taken to have one mean free path λ, which isn't calculated. Correlations that make electrons heavier are left out.", "These are the figures of the magnetic order that is given, and can change much with that order.", "The remaining notes are on the crystal's structure and ground state.", "r²SCAN puts the magnetic metals Cr, Fe and Co too low in energy beside many of their compounds, so one that has been made can seem unstable, most of all where that element is among its competing phases.", "r²SCAN can give a metal moments that are too large, or that the real one lacks, and can choose the wrong order.", "r²SCAN's large moments on Cr made several metals' volumes over 5% too large in our tests."], "structure": {"cell": {"a": 4.137, "c": 2.636}, "sites": [["Cr", "1a", 0, 0, 0], ["Fe", "1c", "1/3", "2/3", 0], ["Ir", "1f", "2/3", "1/3", 0.5]], "relaxed_in": "r²SCAN", "starting_structure": "a calculated one from the Alexandria database"}, "values": {"plasma_frequency_eV": 2.83, "rms_fermi_velocity_1e5_m_per_s": 2.78, "resistivity_times_mean_free_path_1e-16_ohm_m2": 20.2, "lowest_plasma_frequency_eV": 2.38, "highest_plasma_frequency_eV": 3.56, "resistivity_times_mean_free_path_along_best_axis_1e-16_ohm_m2": 13.7, "resistivity_times_mean_free_path_along_worst_axis_1e-16_ohm_m2": 26.6}, "ground_state": {"method": "r²SCAN", "program": "dft", "energy_above_hull_meV_per_atom": 88, "magnetic_order": "antiferromagnetic"}, "notes_on_the_results": {"notes": ["The plasma frequency is 2.38 eV in the ab plane and 3.56 along c, with a root mean square of 2.83. On their own k-mesh, these sums have 0.51 states per eV and atom at the Fermi level.", "The resistivity times λ is 26.6 × 10⁻¹⁶ Ω m² in the ab plane and 13.7 along c, with a harmonic mean of 20.2."]}, "run_times": {"this_property": ["r²SCAN single point with band energies (6 atoms, 1,440 k-points, bands at 80 k-points, spin-polarised): 31 s on 4 vCPUs (AMD EPYC).", "r²SCAN single point with band energies, 2 runs (6 atoms, 1,440 k-points, spin-polarised): 17 s (bands at 210 k-points) and 21 s (bands at 320 k-points) on 16 vCPUs (AMD EPYC).", "BoltzTraP2, band interpolation and Boltzmann transport, 2 runs (6 atoms): 8 s (6 bands, 80 irreducible k-points) and 8 s (8 bands, 210 irreducible k-points) on 4 vCPUs (AMD EPYC).", "Together these used 13 vCPU-minutes."]}}